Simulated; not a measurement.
{"title": "OH• breaking the last Si–Si back bond of (*Si)Si(OH)₃, on Si(100)-(2×1), with one H on each dimer atom (after 2 H₂O)", "sort": "a radical's attack on the last back bond", "process": "chemical etching, by neutral molecules or atoms in a vacuum, with no ions, light or solvent", "equation": "(*Si)Si(OH)₃ + OH(g) → *Si• + Si(OH)₄(g)", "notation": "A star marks an atom that is bound to the rest of the solid, a dot a dangling bond, and (g) one molecule or atom in the gas.", "surface": "Si(100)-(2×1), with one H on each dimer atom. On the reacting Si atom, OH took the place of H. The surface had already been through (*Si)₂(*SiH)Si(OH) + H₂O(g) → (*Si)₂Si(OH)₂ + *SiH₂. Then came (*Si)₂Si(OH)₂ + H₂O(g) → (*Si)Si(OH)₃ + *SiH. Each earlier step gave the lowest such product that a search found, whatever its barrier.", "molecules": ["OH, hydroxyl radical"], "series": [{"series": "A radical breaks one of a surface atom's bonds (the etchant: OH; the atom's end groups: (OH)₃; the atom's bonds to the solid: 1; the atom that the radical attacks: the reacting one; the earlier steps: 2 × H₂O; the kind of bond: one to the solid)", "what_changes": "the surface and its site", "here": "Si(100)-(2×1), with one H on each dimer atom; site 1; (*Si)Si(OH)₃; bond to *Si (a back bond)"}, {"series": "A radical breaks one of a surface atom's bonds (the etchant: OH; the surface: Si(100)-(2×1), with one H on each dimer atom; the site: 1; the atom's end groups at first: (OH); the atom that the radical attacks: the reacting one; the kind of bond: one to the solid; the earlier steps' gas: H₂O)", "what_changes": "the number of earlier steps on that atom, and where an atom has unlike bonds the one that breaks", "here": "2, (*Si)Si(OH)₃, bond to *Si (a back bond)"}], "method": {"slab": "The slab was cut from the bulk crystal, with 7 atomic layers and an H-capped back. The lowest 2 layers and their H are held. For this record DFT relaxed all but the 32 held atoms of the slab's 87 (Si₅₆H₂₈O₃), in a periodic cell of 10.87 by 10.87 Å at 90° (1.18 nm²) that is 22.5 Å high.", "dft": "Plane-wave PAW DFT, with a cutoff of 540 eV (around which the plane waves fade out), a 2×2 mesh of k-points shifted from Γ by 0.5 and 0.5 of a step, Gaussian smearing of 0.01 eV and a dipole correction. Each gas is one molecule in a box, at the same cutoff. Structures were converged on r²SCAN+rVV10's own forces, to 0.03 eV/Å unless a doubt says otherwise, by our optimiser, in which a learned potential only chooses the next point. Each energy is then a single point with a search for lower electronic states, magnetic ones included. The values in HSE06-D3(BJ), rev-vdW-DF2 and RPBE are such single points on r²SCAN+rVV10's structures, and not those methods' own minima or saddles. RPBE has no dispersion term, so can put a state that dispersion binds, as it does a large adsorbed molecule, far too high.", "search": "Paths were searched with the potential PET-MAD (PET-MAD-S 1.6, learned from r²SCAN without spin), with D3(BJ) added. From 1 choice of reacting atoms it relaxed 80 poses with the bonds half made, tried to climb from 10 of them to saddles, and drove the bonds from 26 other starts, and found 0 paths. A path, or another reaction altogether, may exist. Beside those counts, a second search from 29 new starts, with another learned potential, offered DFT no further path. Paths that begin after some other reaction were refused. The lowest product was also sought by a second search, from new starts. In a further try DFT led the etchant to the bond along 5 open lines, which PET-MAD had helped to choose. On a line, one of the etchant's atoms was held near points 0.2 Å apart while the rest relaxed roughly, and was then let go. Saddles were sought freely from the humps of any line that ended as asked. Of 5 starts, none gave the step's new bonds with no other change, and 5 took the etchant to another atom or bond.", "zero_point_terms": "They are harmonic, from the vibrations of 14 atoms at and around the reacting bonds, with all the others held.", "warnings": "The optimiser's points go through the program's interface for dynamics, which can warn of a trajectory's energy whenever the search jumps to an unrelated structure. A real change of electronic state at a given structure shows against its single point, and is then listed as a doubt."}, "known_errors": ["For five abstractions of H from silanes and germane by H or Br atoms in the gas, whose measured activation energies are 0.03 to 0.22 eV, r²SCAN+rVV10 and HSE06-D3(BJ) gave no barrier, and CCSD(T) on r²SCAN+rVV10's paths was 67% too low, so all missed our mark. The highest step of one atom's removal didn't predict the measured activation energies of eight whole etches of Si and SiO₂, and missed our mark. Three of those, all by halogens or their atoms, had a stage for which no path to a stable product was found, and the other five were off by 0.8 eV on average (about 80%).", "In a random 44 steps with a whole barrier, a harder search from another seed moved that by a mean 0.04 eV (3%), and lowered no highest saddle by over 0.05 eV, but in two it found only a barrier 0.3 or 0.5 eV (5 or 48%) higher. Of eight with a partial or stray path, it lowered one by 1.05 eV (75% of those barriers' mean). Of 11 with no barrier, it gave a saddle in one. ", "Energies are electronic ones, extrapolated to no smearing, with no zero-point, thermal or entropy terms and no spin–orbit coupling. They hold for this slab and coverage, and the slab's size wasn't varied for this case.", "A surface that earlier steps prepared may not be in its lowest form. ", "So the lack of a path doesn't show that this step is hard.", "The earlier steps leave the group in a pit, where its neighbours' new atoms can press on it, and its leaving relieves that strain. "], "doubts": ["Semilocal DFT spreads an unpaired electron too widely, which usually lowers a radical's barriers, and can remove them.", "This is the flat monohydride, whereas a wafer that was last cleaned in HF is rougher and richer in H."], "reacting_bonds": {"mechanism_searched": "The radical binds to the reacting Si atom, and the bond parts. An attack on the bond's other atom is another step.", "where_the_product's_search_began": "directly", "bonds_to_form": ["Si49–O88"], "bonds_to_break": ["Si49–Si48"]}, "outcome": "No path for this step was found, so the barrier is unknown. The search ended thus: “The search with the potential found no path.” The product is the lowest that a separate search with the potential found, relaxed by DFT.", "values": [{"quantity": "barrier", "definition": "No path was found.", "eV": null}, {"quantity": "reaction energy", "definition": "The energy of the products apart less that of the reactants apart. It's negative where the step releases energy.", "eV": {"r²SCAN+rVV10": -3.08, "HSE06-D3(BJ)": -2.9, "rev-vdW-DF2": -3.15, "RPBE": -3.74}, "agreement": "The slab's 3 methods with dispersion agree on the sign, and span 0.25 eV, or 8% of r²SCAN+rVV10's value. RPBE, without dispersion, has the same sign as r²SCAN+rVV10.", "zero_point_term_to_add_eV": {"r²SCAN+rVV10": 0.12}}], "states": {"about": "All of these are r²SCAN+rVV10's, unless a key names another method. An atom's number is its place in the cell, and a bonded neighbour is any atom within about 1.3 times the sum of the covalent radii, which at a saddle can be a mere contact. Stiff vibrations are the harmonic ones above 1300 cm⁻¹, of the atoms around the reacting bonds alone. Bader's charges are left out where their basins were doubtful, and on a slab with covalent bonds between like atoms, where their signs can mislead. Löwdin's are on another scale, and are too positive by the electrons that their orbitals miss, as their mean shows. Atoms' moments are Hirshfeld's. A slab's gap and edges are those of the whole thin slab at its k-points, surface states and underside included, so they aren't the material's own. Those points omit Γ, so they can overstate even the slab's gap, and serve only to compare states. Where a molecule has no bound empty level, its LUMO is a state of its box. The dipole is the whole cell's, and is positive where its positive end is on top.", "in_order": [{"state": "the surface before the step", "is": "a minimum", "lengths_Å": {"Si49–Si48": 2.36}, "stiff_vibrations_per_cm": [2129, 3738, 3748, 3839], "bonded_neighbours_Å": {"Si48": "Si49 2.36, Si56 2.36, Si33 2.37, Si36 2.38", "Si49": "O82 1.63, O85 1.64, O80 1.64, Si48 2.36"}, "loewdin_charges_e": {"Si48": -0.09, "Si49": 1.49, "mean of all atoms": 0.04}, "gap_eV": {"r²SCAN+rVV10": 1.79, "HSE06-D3(BJ)": 2.23}, "band_edges_from_the_vacuum_eV": {"r²SCAN+rVV10": {"highest_filled": -5.3, "lowest_empty": -3.51}, "HSE06-D3(BJ)": {"highest_filled": -5.57, "lowest_empty": -3.34}}, "dipole_e_Å": 0.0}, {"state": "the arriving gas", "is": "a molecule of HO", "stiff_vibrations_per_cm": [3717], "bonded_neighbours_Å": {"O88": "H89 0.97"}, "loewdin_charges_e": {"O88": -0.36, "mean of all atoms": 0.04}, "moments_muB": {"molecule": 1.0, "O88": 0.96}, "homo_lumo_gap_eV": {"r²SCAN+rVV10": 2.34, "HSE06-D3(BJ)": 4.1}}, {"state": "the surface after the step", "is": "a minimum", "stiff_vibrations_per_cm": [2161], "bonded_neighbours_Å": {"Si48": "Si36 2.33, Si56 2.34, Si33 2.35"}, "loewdin_charges_e": {"Si48": 0.01, "mean of all atoms": 0.04}, "moments_muB": {"cell": 1.0, "Si48": 0.54}, "gap_eV": {"r²SCAN+rVV10": 0.92, "HSE06-D3(BJ)": 1.25}, "band_edges_from_the_vacuum_eV": {"r²SCAN+rVV10": {"highest_filled": -4.84, "lowest_empty": -3.91}, "HSE06-D3(BJ)": {"highest_filled": -5.03, "lowest_empty": -3.77}}, "dipole_e_Å": 0.04}, {"state": "the leaving gas", "is": "a molecule of SiH₄O₄", "lengths_Å": {"Si49–O88": 1.63}, "stiff_vibrations_per_cm": [3884, 3885, 3887, 3888], "bonded_neighbours_Å": {"Si49": "O85 1.63, O88 1.63, O82 1.63, O80 1.63", "O88": "H89 0.96, Si49 1.63"}, "loewdin_charges_e": {"Si49": 1.87, "O88": -0.79, "mean of all atoms": 0.05}, "homo_lumo_gap_eV": {"r²SCAN+rVV10": 7.24, "HSE06-D3(BJ)": 7.96}}]}, "structures": {"about": "Positions in Å of the reacting groups and the atoms that hold them, with the vacuum along +z. The minima and saddles are r²SCAN+rVV10's. The slab is periodic in its plane, so two bonded atoms may be printed a cell apart.", "the surface before the step": "Si33 -0.06 5.42 12.47; Si36 2.76 2.83 12.38; Si48 1.30 4.04 13.83; Si49 1.56 5.21 15.86; Si56 0.43 2.12 14.91; O80 0.05 5.28 16.49; H81 -0.30 4.46 16.84; O82 2.48 4.39 16.92; H84 3.35 4.08 16.65; O85 1.96 6.81 15.74; H87 1.41 7.37 16.29", "the surface after the step": "Si33 -0.02 5.44 12.47; Si36 2.75 2.75 12.28; Si48 1.35 3.97 13.69; Si56 0.50 2.20 14.96"}, "run_times": ["relaxations with the learned potential PET-MAD and D3(BJ), 2 runs (81 to 87 atoms): 64 to 280 s each on 8 vCPUs (AMD EPYC).", "r²SCAN+rVV10 relaxation, with the learned potential PET-MAD choosing the steps, 17 runs (80 to 89 atoms): 27 to 695 s each on 16 vCPUs (AMD EPYC, Intel Xeon, Intel Xeon Platinum 8488C).", "r²SCAN+rVV10 single point, with a search for lower electronic states, 17 runs (80 to 89 atoms): 47 to 303 s each on 16 vCPUs (AMD EPYC, Intel Xeon, Intel Xeon 6975P-C).", "search for the lowest product with the learned potential PET-MAD and D3(BJ), 4 runs (84 to 89 atoms): 113 to 447 s each on 16 vCPUs (AMD EPYC, Intel Xeon).", "r²SCAN+rVV10 relaxation of a molecule in the DFT code, with the learned potential PET-MAD choosing the steps, 4 runs (2 to 9 atoms): 9 to 37 s each on 8 vCPUs (AMD EPYC).", "r²SCAN+rVV10 single point of a molecule in the DFT code, with a search for lower electronic states, 4 runs (2 to 9 atoms): 13 to 38 s each on 8 vCPUs (AMD EPYC, Intel Xeon).", "search for the step's paths with the learned potential PET-MAD and D3(BJ), 2 runs (89 atoms): 3,556 to 3,731 s each on 16 vCPUs (AMD EPYC, Intel Xeon).", "starts for a second search with the learned potential PET-MAD and D3(BJ), 2 runs (89 atoms): 189 to 224 s each on 8 vCPUs (AMD EPYC).", "searches for saddles and their ends with a learned potential, and not DFT, 2 runs (89 atoms): 21 to 76 s each on one shared H100.", "first guesses at the step's saddles with the learned potential PET-MAD and D3(BJ) (89 atoms): 187 s on 16 vCPUs (Intel Xeon).", "relaxations with a learned potential, and not DFT (80 atoms): 6 s on one shared H100.", "checks of the proposed structures with the learned potential PET-MAD and D3(BJ) (89 atoms): 60 s on 8 vCPUs (AMD EPYC).", "rev-vdW-DF2 single point of a molecule in the DFT code, with a search for lower electronic states, 2 runs (2 to 9 atoms): 14 to 16 s each on 8 vCPUs (AMD EPYC).", "RPBE single point of a molecule in the DFT code, with a search for lower electronic states, 2 runs (2 to 9 atoms): 7 to 13 s each on 8 vCPUs (AMD EPYC, Intel Xeon).", "HSE06-D3(BJ) single point of a molecule in the DFT code, with a search for lower electronic states, 2 runs (2 to 9 atoms): 14 to 20 s each on 8 vCPUs (AMD EPYC, Intel Xeon).", "rev-vdW-DF2 single point, with a search for lower electronic states, 4 runs (80 to 89 atoms): 60 to 222 s each on 16 vCPUs (AMD EPYC 9755, Intel Xeon, Intel Xeon 6975P-C).", "RPBE single point, with a search for lower electronic states, 4 runs (80 to 89 atoms): 42 to 88 s each on 16 vCPUs (AMD EPYC, Intel Xeon).", "HSE06-D3(BJ) single point, with a search for lower electronic states, 4 runs (80 to 89 atoms): 275 to 695 s each on 16 vCPUs (Intel Xeon).", "r²SCAN+rVV10 force constants by finite differences in the DFT code, 4 runs (80 to 89 atoms): 295 to 2,246 s each on 16 vCPUs (AMD EPYC, Intel Xeon, Intel Xeon 6975P-C).", "r²SCAN+rVV10 force constants by finite differences in the DFT code, 2 runs (2 to 9 atoms): 70 to 176 s each on 8 vCPUs (AMD EPYC).", "r²SCAN+rVV10 search for saddles and their ends in the DFT code, with the learned potential PET-MAD choosing the steps (89 atoms): 1,582 s on 16 vCPUs (Intel Xeon).", "search for open lines to the bond with the learned potential PET-MAD and D3(BJ) (89 atoms): 909 s on 16 vCPUs (AMD EPYC).", "r²SCAN+rVV10 search for a direct attack in the DFT code, with the learned potential PET-MAD choosing the steps, 5 runs (89 atoms): 736 to 2,038 s each on 16 vCPUs (AMD EPYC, Intel Xeon)."]}